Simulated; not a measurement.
{"material": "amorphous SiO₂/largely crystalline HfO₂ with an oxide layer of 75% Tl and 25% La", "family": "dipole layers between amorphous silica and largely crystalline hafnia", "design": {"dopant": "Tl", "codopant": "La", "share": 25}, "added_cations_1e14_per_cm2": {"La": 1.81, "Tl": 5.44}, "method": "Learned potentials made this structure. NEP89 quenched the two films, and PET-MAD relaxed them, and then, with every mass set to 25 u, melted the middle of the stack at 5000 K, held it at 3200 K for 4.5 ps, cooled it to 1400 K in 9 ps and then to 100 K, and relaxed it. r²SCAN at 500 eV (PAW, Γ point, dipole correction) then relaxed it for up to 12 steps, towards 0.12 eV/Å. Atoms tagged 0 stayed where the potentials put them, and those tagged 2 moved as one body. The undoped stacks' and crystalline oxides' values were calculated beforehand in the DFT code, with the same PAW files. A threshold shift is the vacuum step of a blank, which is the same stack with a layer of HfO₂, less this stack's.", "check_against_measurements": "This method missed its check: for six elements, differences between mean shifts were 0.32 V off, where 0.25 was allowed and predicting no change gives 0.44. That supports a large change's direction, and not its size. The other quantities are unchecked. No measured shift was compared for Tl.", "limits": "There is no silicon channel, gate metal or fixed charge, and the layer was put at the interface by hand. The potentials have no explicit long-range electrostatics. PET-MAD's energies favour large dipoles more than r²SCAN's do, so it probably exaggerates differences between layers. The slab's free faces can set its gap. The melt's height is fixed by an assumed volume for each oxide, which the added thickness mostly repeats.", "note": "This is one small glass. Its step scatters from glass to glass by 0.6 to 1.2 V, depending on the layer, so only the mean of many is a prediction. A state's shares are as the DFT code divides it among the atoms, and another division would give other shares.", "zero_of_the_shifts": "The blank only adds HfO₂ to HfO₂, which should shift nothing, yet its vacuum step lies 0.26 ± 0.05 V from that of the stack with no layer, for an unknown cause. So the zero of these shifts is unsure by about that much, and those from the blank were mostly more negative than the measured ones.", "threshold_shift_of_all_cells_V": {"mean": -1.09, "standard_error": 0.087, "cells": 125, "mean_from_the_stack_with_no_layer": -0.82}, "r2SCAN": {"vacuum_step_hafnia_less_silica_eV": -0.843, "slab_gap_eV": 2.884, "highest_filled_state_shares": {"Si": 0.02, "O": 0.56, "Hf": 0.01, "Tl": 0.4, "La": 0.02}, "lowest_empty_state_shares": {"Si": 0.01, "O": 0.31, "Hf": 0.05, "Tl": 0.59, "La": 0.04}, "threshold_shift_V": -0.318, "largest_force_left_eV_per_angstrom": 0.086, "dopants": {"La": {"effective_coordination_number": 4.73, "oxygen_bond_angstrom": 2.383, "share_of_its_oxygens_on_Si": 0.4, "share_of_its_oxygens_on_Hf": 0.5}, "Tl": {"effective_coordination_number": 3.82, "oxygen_bond_angstrom": 2.634, "share_of_its_oxygens_on_Si": 0.53, "share_of_its_oxygens_on_Hf": 0.53}}, "Si_O_Si_bridges": 46, "oxygens_on_one_Si": 5, "O_O_bonds": 0}, "structure_from_the_learned_potentials": {"cell_angstrom": [10.5, 10.5, 30.0], "elements": "Si Si O O Si O Si O Si Si O O O O O O Si O O Si O O Si O O O O O Si O O O O Si O O Si Si O O Si O Si Si O O Si Si O O O O O O Si O O O O O O O Si O O Si O Si Si O O Si O O O O O O Hf O Hf O O O Hf O O O O O O O Hf O O Hf O O O Hf O Hf Hf Hf Hf O Hf O Hf Hf O Hf O O O O O Hf O O Hf Hf O O Hf Hf O O O O O O O O O Hf Hf O O O Hf O Hf Hf Tl O O O Tl Tl O La Tl Tl O O La Tl", "tags": "01010000111000011101111001001111111001100001110001010110001110011110111022211112211121111122122211112122122121122121211221212111121112221121111211111111111111", "positions_angstrom": [[4.026, 0.804, 6.376], [8.072, 4.53, 11.346], [7.85, 9.579, 5.53], [8.06, 5.719, 10.194], [6.425, 9.243, 6.288], [7.815, 1.216, 8.744], [9.622, 6.257, 6.205], [5.628, 2.714, 9.023], [4.93, 7.708, 11.268], [2.755, 2.639, 10.98], [1.426, 5.57, 11.796], [0.784, 2.546, 5.685], [5.471, 4.987, 5.736], [0.204, 5.222, 5.505], [9.85, 6.064, 7.824], [6.002, 7.518, 10.001], [6.851, 1.993, 9.81], [1.994, 9.875, 9.744], [6.724, 6.075, 7.797], [6.669, 6.172, 9.418], [10.497, 4.293, 9.898], [3.456, 3.938, 10.344], [0.455, 4.336, 11.449], [9.876, 7.841, 5.858], [8.093, 5.905, 5.696], [6.2, 8.85, 12.051], [2.8, 4.302, 5.624], [1.184, 4.244, 7.698], [5.745, 5.393, 13.291], [6.269, 0.814, 10.775], [1.44, 6.395, 9.312], [2.242, 1.861, 9.678], [8.131, 2.295, 14.382], [4.684, 4.013, 9.3], [5.682, 5.035, 9.986], [3.598, 0.368, 7.91], [8.024, 10.09, 8.654], [2.064, 6.685, 10.777], [5.068, 6.682, 12.588], [4.524, 2.376, 6.22], [1.084, 0.961, 5.988], [5.212, 10.276, 5.904], [9.383, 9.387, 6.1], [7.084, 10.045, 11.408], [9.508, 4.371, 12.159], [3.561, 1.925, 14.504], [1.238, 4.073, 6.086], [2.177, 0.593, 8.698], [4.113, 4.438, 7.877], [5.805, 1.3, 13.622], [6.049, 7.687, 5.889], [3.642, 6.797, 10.592], [2.629, 0.649, 5.508], [8.105, 9.571, 10.202], [7.398, 0.947, 14.058], [6.734, 9.429, 7.89], [9.28, 9.691, 7.705], [1.032, 0.646, 7.576], [7.668, 3.09, 10.701], [1.406, 3.054, 11.825], [1.458, 8.039, 11.422], [10.432, 10.447, 5.407], [4.257, 4.004, 6.32], [7.912, 0.116, 12.702], [7.124, 5.033, 12.543], [2.31, 9.408, 11.268], [2.057, 10.36, 12.52], [0.467, 5.274, 8.718], [4.581, 2.398, 13.368], [6.044, 5.878, 14.797], [3.915, 9.042, 11.504], [6.55, 6.152, 6.203], [5.471, 9.814, 23.781], [7.936, 8.394, 22.439], [2.921, 9.937, 23.894], [0.552, 1.842, 15.525], [9.257, 6.076, 19.24], [0.122, 1.141, 21.832], [9.604, 1.025, 19.627], [10.444, 9.965, 23.937], [9.772, 1.39, 23.585], [1.275, 6.497, 20.103], [0.154, 8.182, 21.844], [1.472, 3.24, 20.302], [9.539, 4.728, 23.452], [4.905, 3.984, 13.343], [4.474, 10.194, 19.706], [2.786, 9.765, 15.892], [8.898, 0.466, 17.765], [0.158, 4.867, 21.807], [3.032, 6.595, 23.822], [7.96, 4.542, 22.268], [5.475, 6.974, 16.366], [0.536, 3.054, 23.731], [8.405, 6.42, 23.912], [6.692, 9.999, 22.211], [3.637, 4.382, 18.12], [9.219, 2.943, 19.907], [5.378, 4.872, 21.766], [4.114, 9.925, 17.477], [5.5, 1.338, 21.976], [5.073, 4.528, 19.646], [4.176, 8.277, 23.333], [1.865, 3.05, 22.205], [10.47, 8.004, 19.491], [2.688, 8.304, 21.919], [1.577, 10.0, 22.288], [8.605, 8.611, 18.841], [4.227, 1.09, 23.585], [7.401, 9.708, 17.206], [4.059, 2.722, 19.989], [9.598, 8.069, 23.489], [0.345, 6.48, 23.793], [3.907, 6.303, 19.739], [2.766, 4.842, 21.978], [6.418, 3.144, 19.126], [5.753, 1.781, 24.593], [2.462, 2.804, 18.633], [3.17, 8.408, 18.476], [8.623, 3.0, 24.293], [6.902, 6.369, 22.395], [2.504, 6.304, 18.209], [8.011, 0.91, 22.864], [1.115, 4.614, 18.087], [4.295, 4.978, 23.487], [10.419, 4.484, 19.765], [6.59, 6.694, 20.365], [5.351, 8.462, 21.709], [6.09, 5.648, 17.862], [3.452, 3.054, 23.656], [0.476, 9.9, 19.876], [7.375, 0.336, 20.342], [5.943, 0.543, 17.734], [5.524, 6.806, 23.769], [2.706, 1.186, 22.064], [1.659, 6.504, 22.224], [5.697, 1.341, 19.733], [5.257, 8.979, 15.915], [5.984, 4.333, 24.273], [0.622, 1.72, 18.471], [4.687, 8.141, 19.845], [7.636, 7.632, 16.602], [7.554, 6.87, 18.634], [6.813, 2.847, 23.354], [8.03, 7.932, 13.824], [3.888, 1.982, 11.928], [3.115, 1.173, 17.669], [3.57, 6.56, 16.523], [10.149, 6.289, 16.037], [1.995, 3.701, 15.086], [7.55, 10.333, 15.252], [3.902, 9.977, 13.993], [5.878, 3.198, 16.529], [9.181, 2.981, 16.421], [5.92, 8.357, 18.289], [0.765, 7.602, 17.715], [0.87, 0.124, 16.852], [10.468, 1.17, 13.168]]}, "structure_after_r2SCAN": {"cell_angstrom": [10.5, 10.5, 30.0], "elements": "Si Si O O Si O Si O Si Si O O O O O O Si O O Si O O Si O O O O O Si O O O O Si O O Si Si O O Si O Si Si O O Si Si O O O O O O Si O O O O O O O Si O O Si O Si Si O O Si O O O O O O Hf O Hf O O O Hf O O O O O O O Hf O O Hf O O O Hf O Hf Hf Hf Hf O Hf O Hf Hf O Hf O O O O O Hf O O Hf Hf O O Hf Hf O O O O O O O O O Hf Hf O O O Hf O Hf Hf Tl O O O Tl Tl O La Tl Tl O O La Tl", "tags": "01010000111000011101111001001111111001100001110001010110001110011110111022211112211121111122122211112122122121122121211221212111121112221121111211111111111111", "positions_angstrom": [[4.026, 0.804, 6.376], [8.011, 4.554, 11.389], [7.85, 9.579, 5.53], [7.997, 5.744, 10.24], [6.425, 9.243, 6.288], [7.815, 1.216, 8.744], [9.622, 6.257, 6.205], [5.628, 2.714, 9.023], [4.878, 7.742, 11.243], [2.698, 2.644, 10.964], [1.384, 5.592, 11.787], [0.784, 2.546, 5.685], [5.471, 4.987, 5.736], [0.204, 5.222, 5.505], [9.85, 6.064, 7.824], [5.92, 7.534, 9.938], [6.85, 1.998, 9.812], [1.983, 9.847, 9.695], [6.724, 6.075, 7.797], [6.625, 6.186, 9.42], [10.469, 4.308, 9.895], [3.425, 3.924, 10.324], [0.414, 4.362, 11.445], [9.876, 7.841, 5.858], [8.093, 5.905, 5.696], [6.118, 8.836, 11.972], [2.8, 4.302, 5.624], [1.184, 4.244, 7.698], [5.649, 5.404, 13.278], [6.247, 0.818, 10.759], [1.432, 6.398, 9.296], [2.18, 1.857, 9.675], [7.995, 2.299, 14.215], [4.67, 4.001, 9.301], [5.645, 5.041, 9.991], [3.598, 0.368, 7.91], [8.024, 10.09, 8.654], [2.022, 6.702, 10.767], [5.029, 6.678, 12.525], [4.524, 2.376, 6.22], [1.084, 0.961, 5.988], [5.212, 10.276, 5.904], [9.383, 9.387, 6.1], [7.023, 10.025, 11.38], [9.47, 4.391, 12.162], [3.418, 1.994, 14.464], [1.238, 4.073, 6.086], [2.177, 0.593, 8.698], [4.113, 4.438, 7.877], [5.647, 1.285, 13.611], [6.049, 7.687, 5.889], [3.59, 6.833, 10.572], [2.629, 0.649, 5.508], [8.086, 9.571, 10.203], [7.23, 0.944, 14.025], [6.734, 9.429, 7.89], [9.28, 9.691, 7.705], [1.032, 0.646, 7.576], [7.632, 3.108, 10.724], [1.368, 3.083, 11.817], [1.377, 8.047, 11.392], [10.432, 10.447, 5.407], [4.257, 4.004, 6.32], [7.79, 0.054, 12.726], [7.085, 5.042, 12.62], [2.229, 9.41, 11.233], [1.892, 10.396, 12.435], [0.467, 5.274, 8.718], [4.472, 2.419, 13.34], [5.784, 5.918, 14.808], [3.819, 9.052, 11.53], [6.55, 6.152, 6.203], [5.03, 9.988, 23.766], [7.496, 8.569, 22.424], [2.48, 10.112, 23.879], [0.232, 1.698, 15.404], [8.863, 6.252, 19.282], [-0.321, 1.326, 21.81], [9.243, 1.208, 19.613], [10.003, 10.139, 23.922], [9.332, 1.565, 23.569], [0.883, 6.662, 20.084], [-0.301, 8.334, 21.821], [1.084, 3.413, 20.267], [9.099, 4.902, 23.436], [4.826, 3.989, 13.266], [4.114, 10.338, 19.671], [2.476, 9.91, 15.874], [8.545, 0.608, 17.775], [-0.268, 5.028, 21.79], [2.591, 6.769, 23.807], [7.52, 4.717, 22.252], [5.14, 7.075, 16.323], [0.095, 3.228, 23.716], [7.964, 6.594, 23.897], [6.251, 10.173, 22.196], [3.238, 4.552, 18.111], [8.84, 3.118, 19.872], [4.949, 5.048, 21.749], [3.798, 10.062, 17.445], [5.059, 1.513, 21.96], [4.655, 4.691, 19.632], [3.735, 8.451, 23.318], [1.425, 3.224, 22.19], [10.067, 8.158, 19.502], [2.248, 8.478, 21.903], [1.136, 10.175, 22.273], [8.208, 8.764, 18.838], [3.787, 1.265, 23.57], [7.068, 9.835, 17.223], [3.66, 2.878, 19.977], [9.157, 8.244, 23.474], [-0.096, 6.654, 23.778], [3.507, 6.474, 19.719], [2.325, 5.016, 21.963], [6.015, 3.314, 19.121], [5.312, 1.955, 24.578], [2.091, 2.949, 18.61], [2.805, 8.57, 18.438], [8.182, 3.174, 24.278], [6.461, 6.543, 22.38], [2.137, 6.49, 18.184], [7.57, 1.084, 22.848], [0.704, 4.819, 18.044], [3.854, 5.152, 23.472], [10.037, 4.656, 19.745], [6.172, 6.89, 20.342], [4.916, 8.628, 21.702], [5.701, 5.793, 17.855], [3.011, 3.229, 23.641], [0.095, 10.053, 19.884], [6.968, 0.514, 20.345], [5.614, 0.688, 17.712], [5.083, 6.981, 23.754], [2.265, 1.36, 22.049], [1.218, 6.679, 22.209], [5.308, 1.499, 19.711], [4.952, 9.093, 15.881], [5.543, 4.508, 24.258], [0.266, 1.867, 18.445], [4.328, 8.293, 19.819], [7.277, 7.733, 16.609], [7.175, 7.018, 18.62], [6.372, 3.022, 23.338], [7.85, 7.96, 13.944], [3.809, 1.955, 11.909], [2.779, 1.317, 17.664], [3.229, 6.716, 16.5], [9.876, 6.215, 16.135], [1.696, 3.549, 15.045], [7.346, 10.388, 15.265], [3.637, 10.065, 13.995], [5.615, 3.353, 16.576], [8.928, 2.983, 16.266], [5.542, 8.512, 18.255], [0.379, 7.81, 17.718], [0.552, 0.129, 16.936], [10.242, 1.228, 12.951]]}, "run_times": ["melt and quench of 2 cells with the learned potential PET-MAD, 64 runs (158 atoms): 2,806 to 4,915 s each on 4 vCPUs (AMD EPYC, Intel Xeon).", "r²SCAN relaxation, 125 runs (158 atoms): 82 to 870 s each on 16 vCPUs (AMD EPYC, Intel Xeon).", "HSE06 single point, 4 runs (158 atoms): 416 to 994 s each on 16 vCPUs (AMD EPYC, Intel Xeon)."]}